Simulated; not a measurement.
{"formula": "CdZnTe2", "space_group": "P3m1", "property": "Seebeck coefficient against doping and temperature", "of": {"carriers": "holes"}, "method": {"name": "Boltzmann equation at a constant relaxation time, on HSE06's bands with spin–orbit coupling, as our own script fitted them to its levels and r²SCAN's", "program": "The DFT code and BoltzTraP2 26.3.1"}, "notes": ["BoltzTraP2 interpolated the bands from 86 k-points that symmetry leaves distinct, and misses further points near the edges by about 1 meV.", "Each mass is that of one parabolic band with as many holes and the same conductivity or Seebeck coefficient.", "The values without an axis are for grains of all orientations side by side.", "While one sign of carrier conducts, the coefficient depends on how the relaxation time changes with energy, and not on its length. The second set of values has scattering in proportion to the density of states, which in doped crystals missed measurements by more, nearly always falling short, and sometimes had the wrong sign.", "Doping only moves the Fermi level in the static crystal's bands, which is crude at 10²¹ per cm³. Phonon drag and polarons are left out, and whether the crystal can be so doped or so heated isn't calculated.", "The remaining notes are on the crystal's structure and ground state.", "The gap in r²SCAN+rVV10 is typically 20 to 30% too narrow, by our tests.", "With spin–orbit coupling a gap in r²SCAN+rVV10 is usually too narrow, so it needn't be nearer the real one than the gap without."], "caution": "Some of these results are doubtful; see the notes after them.", "values": {"net_doping_per_cm3": [1e+18, 1e+19, 1e+20, 1e+21], "seebeck_coefficient_microvolt_per_K": {"300 K": [369, 188, 82, 27], "600 K": [500, 309, 158, 54], "900 K": [584, 389, 214, 79]}, "seebeck_coefficient_with_scattering_by_density_of_states_microvolt_per_K": {"300 K": [293, 115, 21, 14], "600 K": [403, 212, 71, 28], "900 K": [478, 284, 121, 41]}, "seebeck_coefficient_by_axis_microvolt_per_K": {"a": {"300 K": [365, 183, 75, 28], "600 K": [491, 299, 150, 55], "900 K": [575, 380, 208, 79]}, "c": {"300 K": [410, 229, 116, 25], "600 K": [556, 363, 194, 51], "900 K": [625, 428, 240, 76]}}, "conductivity_over_relaxation_time_1e18_per_ohm_m_s": {"300 K": [0.073, 0.65, 4.3, 35], "600 K": [0.052, 0.5, 4.2, 34], "900 K": [0.044, 0.43, 4.0, 33]}, "conductivity_over_relaxation_time_by_axis_1e18_per_ohm_m_s": {"a": {"300 K": [0.098, 0.88, 5.3, 39], "600 K": [0.066, 0.63, 5.0, 39], "900 K": [0.053, 0.52, 4.7, 38]}, "c": {"300 K": [0.021, 0.21, 2.2, 25], "600 K": [0.023, 0.23, 2.5, 25], "900 K": [0.024, 0.24, 2.5, 24]}}, "undoped_seebeck_coefficient_microvolt_per_K": {"900 K": -516}, "undoped_seebeck_coefficient_with_scattering_by_density_of_states_microvolt_per_K": {"900 K": -775}, "undoped_seebeck_coefficient_by_axis_microvolt_per_K": {"a": {"900 K": -469}, "c": {"900 K": -634}}, "undoped_conductivity_over_relaxation_time_1e18_per_ohm_m_s": {"900 K": 0.0006}, "undoped_conductivity_over_relaxation_time_by_axis_1e18_per_ohm_m_s": {"a": {"900 K": 0.00064}, "c": {"900 K": 0.00051}}, "undoped_carriers_of_each_sign_per_cm3": {"900 K": 2500000000000000.0}, "fermi_level_below_the_valence_band_top_eV": {"300 K": [-0.05, 0.02, 0.14, 0.43], "600 K": [-0.17, -0.04, 0.11, 0.43], "900 K": [-0.31, -0.13, 0.07, 0.42]}, "conductivity_mass_in_electron_masses": {"300 K": [0.39, 0.43, 0.66, 0.81], "600 K": [0.54, 0.56, 0.68, 0.83], "900 K": [0.65, 0.65, 0.71, 0.85]}, "seebeck_mass_in_electron_masses": {"300 K": [0.38, 0.4, 0.62, 0.9], "600 K": [0.53, 0.55, 0.71, 0.91], "900 K": [0.68, 0.69, 0.78, 0.91]}, "highest_power_factor_over_relaxation_time_1e10_W_per_m_K2_s": {"300 K": 4.3, "600 K": 14, "900 K": 24}, "doping_at_that_power_factor_per_cm3": {"300 K": 3e+20, "600 K": 4e+20, "900 K": 4e+20}, "seebeck_coefficient_at_that_power_factor_microvolt_per_K": {"300 K": 57, "600 K": 99, "900 K": 125}, "with_a_coefficient_of_at_least_100_microvolt_per_K": {"highest_power_factor_over_relaxation_time_1e10_W_per_m_K2_s": {"300 K": 2.5, "600 K": 14}, "doping_at_that_power_factor_per_cm3": {"300 K": 5e+19, "600 K": 4e+20}, "seebeck_coefficient_at_that_power_factor_microvolt_per_K": {"300 K": 100, "600 K": 101}}, "gap_of_these_bands_eV": 1.38}, "structure": {"cell": {"a": 4.434, "c": 7.355}, "sites": [["Cd", "1a", 0, 0, 0], ["Zn", "1b", "1/3", "2/3", 0.4924], ["Te", "1a", 0, 0, 0.3819], ["Te", "1b", "1/3", "2/3", 0.8508]], "relaxed_in": "r²SCAN+rVV10", "starting_structure": "a calculated one from the Alexandria database"}, "ground_state": {"method": "r²SCAN+rVV10", "program": "dft", "energy_above_hull_meV_per_atom": 25, "magnetic_order": "none"}, "notes_on_the_results": {"notes": ["The bands are r²SCAN's, corrected by a fit to HSE06's own levels at 43 k-points. Near the edges the fit misses a point that is left out of it by about 1 meV, on average.", "The bands have a gap of 1.38 eV, against a gap of 1.01 eV in r²SCAN with spin–orbit coupling.", "Within 0.3 eV of their top, the valence bands have maxima at Γ (one valley) and at Γ (one valley, 0.18 eV lower).", "The undoped values hang on the gap, and the coefficient above all on the assumption that electrons and holes have the same relaxation time. At 900 K they hold only for a perfect crystal, since a real one's defects can outnumber so few carriers. At 300 and 600 K the gap is too wide for the sums to give them.", "The highest power factor is sought among the dopings of 10¹⁷ to 10²¹ per cm³ that give the coefficient the carriers' own sign, and leave the Fermi level within 0.5 eV of the gap. At 300 and 600 K its coefficient is under 100 μV/K in size, so the carriers' own conduction of heat would leave a poor thermoelectric.", "The remaining notes are on the crystal's structure and ground state.", "Another structure of this formula, one from the Materials Project in space group I-42d, lies 22 meV per atom below the crystal."], "on_the_method": {"known_error": "In our only tests with gaps over 1 eV in r²SCAN, on three oxides and TiCoSb, whose gaps reach 2.2 eV, it fell short of all 14 measured coefficients, typically by a third."}}, "run_times": {"this_property": ["r²SCAN single point, 2 runs (4 atoms): 3 s (75 k-points) and 6 s (375 k-points) on 4 vCPUs (AMD EPYC).", "r²SCAN single point with band energies, 2 runs (4 atoms, 75 k-points): 4 s (bands at 7 k-points) and 7 s (bands at 68 k-points) on 4 vCPUs (AMD EPYC).", "r²SCAN+SOC single point with band energies, 5 runs (4 atoms, 75 k-points): from 11 s (bands at 6 k-points) to 23 s (bands at 42 k-points) on 4 vCPUs (AMD EPYC), summing to 83 s.", "Gaussian-process model of a hybrid's correction to the bands, 3 runs: 1 s each on 4 vCPUs (Intel Xeon), summing to 3 s.", "HSE06+SOC single point with band energies, 2 runs (4 atoms, 75 k-points, light settings): 75 s (bands at 18 k-points) and 1.7 min (bands at 13 k-points) on 16 vCPUs (AMD EPYC).", "BoltzTraP2, band interpolation and Boltzmann transport (4 atoms, 12 bands, 86 irreducible k-points): 15 s on 4 vCPUs (Intel Xeon).", "BoltzTraP2, band interpolation and search for valleys (4 atoms, 12 bands, 86 irreducible k-points): 11 s on 4 vCPUs (Intel Xeon).", "Together these used 57 vCPU-minutes."]}}